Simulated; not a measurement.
{"formula": "BaPt2InSn", "space_group": "P4/nmm", "property": "Bader charges", "method": {"name": "r²SCAN, with Bader's analysis of the density", "program": "our DFT code", "known_error": "In our tests on over 100 crystals, our DFT code's and VASP's mean charges of an element differed by 0.01 e in the median, and by about 0.3 e at most, in perchlorates, where our DFT code's match a calculation with all the electrons."}, "notes": ["Sites are numbered by element in the order of the structure's list, and are given only where an element's atoms differ by 0.05 e or more.", "A Bader charge is not an oxidation state: in a salt it's usually smaller, and in an alloy it also counts how the atoms share the space.", "Our own script averages the atoms' charges, and gives any maximum of the density on a bond between two like atoms of a non-metal or metalloid to those atoms.", "Electrons between the atoms, as in an electride, count as an atom's unless the density has a maximum there.", "The values leave out spin–orbit coupling."], "caution": "The crystal's structure or ground state is in some doubt; see the notes after the results.", "values": {"mean_charges_e": {"Ba": 1.32, "Pt": -1.2, "In": 0.57, "Sn": 0.5}, "charges_of_unlike_sites_e": {"Pt1": -1.03, "Pt2": -1.36}, "mean_basin_volumes_Å3": {"Ba": 25.7, "Pt": 27.4, "In": 19.7, "Sn": 21.9}}, "structure": {"origin_choice": 2, "cell": {"a": 4.813, "c": 10.542}, "sites": [["Ba", "2c", 0.25, 0.25, 0.239], ["Pt", "2a", 0.75, 0.25, 0], ["Pt", "2c", 0.25, 0.25, 0.6206], ["In", "2c", 0.25, 0.25, 0.8794], ["Sn", "2b", 0.75, 0.25, 0.5]], "relaxed_in": "r²SCAN", "starting_structure": "a calculated one from the Open Quantum Materials Database"}, "ground_state": {"method": "r²SCAN", "program": "our DFT code", "energy_above_hull_meV_per_atom": 29, "magnetic_order": "none"}, "notes_on_the_results": {"notes": ["The remaining notes are on the crystal's structure and ground state.", "The crystal lies 29 meV per atom above another structure of this formula, one from OQMD in space group P2_1/m."]}, "run_times": {"this_property": ["Our DFT code, r²SCAN single point with Bader charges (10 atoms, 384 k-points): 28 s on 4 vCPUs (Intel Xeon)."]}}